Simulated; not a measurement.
{"material": "amorphous Hf₇₂Si₂₈ oxynitride with 18% N", "family": "amorphous high-κ oxides", "design": {"base": "Hf", "second": "Si", "second_percent": 28, "third": null, "third_percent": 0, "fourth": null, "fourth_percent": 0, "nitrogen": 18}, "nominal_atomic_percent": {"Hf": 25.4, "N": 11.65, "O": 53.07, "Si": 9.88}, "method": "One cell of this glass, which learned potentials quenched from the melt and DFT then relaxed. One cell's values scatter about the glass's. Springs kept the hot anions from pairing. So fast a quench leaves more disorder than a real glass has, and the composition may really crystallise or unmix. VASP then calculated the cells in r²SCAN+rVV10 at one k-point, without spin. A cell counts as relaxed if no force is over 0.15 eV/Å. A learned potential proposes how the ions follow a strain or a field, and directions in which it slides are pinned. That can leave one cell's modulus a fifth too high. The moduli are Voigt's averages, an upper bound. Neighbours are counted within 1.32 times the cation's usual distance to its three nearest anions, and their means are over the cations. The mean bond length averages each kind of bond's median. The formation energy is from the elements' crystals and molecules, whose runs had their own cutoff and k-meshes, with no correction. The electrons' responses are plain r²SCAN's. The spectrum is of independent electrons on a finer mesh, with the empty bands raised by HSE06's shift. Tauc's line is fitted where α is 30,000 to 200,000 per cm, and no gap is given where it ends well below the cells' lowest transitions. The index is at 633 nm, from ε∞ in a finite field, with that spectrum's dispersion.", "check_against_measurements": {"summary": "Against measurements on dense films and bulk glasses of oxides and oxynitrides, this method's mean error, and its root-mean-square error in a change, were: density 1% low and 5% (45 cases); Young's modulus 18% low and 21% (29 cases); index 1% high and 3% (34 cases); dielectric constant κ 3% low and 37% (76 cases); Tauc gap 13% low and 23% (31 cases, and 1 with no value). Over amorphous materials of all sorts, they were 1% high and 2% for 50 bond lengths, and 1% high and 13% for 53 coordination numbers. No formation energy or thermal conductivity was compared.", "properties": {"density": {"bar": "met", "least_change_taken_as_resolved": "12%"}, "Young's modulus": {"bar": "missed, with an error in a change of 21% (23% among films), against a bar of 11% and 64% for predicting no change", "least_change_taken_as_resolved": "26%"}, "refractive index": {"bar": "missed, with an error in a change of 4.1% among films, against a bar of 3.5% and 19% for predicting no change", "least_change_taken_as_resolved": "7%"}, "dielectric constant κ": {"bar": "missed, with an error in a change of 37% (45% among films), against a bar of 15% and 90% for predicting no change", "least_change_taken_as_resolved": "57%"}, "Tauc gap": {"bar": "missed, with an error in a change of 23%, against a bar of 9% and 39% for predicting no change", "least_change_taken_as_resolved": "26%"}, "mean bond length": {"bar": "missed, with an error in a change of 2.7% among films, against a bar of 2% and 22% for predicting no change", "least_change_taken_as_resolved": "4%"}, "mean coordination number": {"bar": "missed, with an error in a change of 13% (15% among films), against a bar of 10% and 69% for predicting no change", "least_change_taken_as_resolved": "17%"}}}, "atoms_in_the_cell": {"Hf": 26, "N": 12, "O": 54, "Si": 10}, "density_g_per_cm3": 7.787, "youngs_modulus_gpa": 153.302, "mean_coordination": 5.667, "mean_bond_length_angstrom": 2.032, "formation_energy_ev_per_atom": -3.119, "static_dielectric_constant": 16.457, "refractive_index": 2.068, "tauc_gap_ev": 4.278, "bulk_modulus_gpa": 127.976, "shear_modulus_gpa": 58.947, "electronic_dielectric_constant": 4.127, "hse06_gap_between_levels_at_gamma_ev": 4.164, "failures": [], "structure_from_the_learned_potential": {"cubic_cell_side_angstrom": 10.854, "positions_angstrom": {"Hf": [[9.101, 9.39, 9.156], [1.156, 6.801, 8.99], [5.606, 6.283, 5.056], [10.038, 1.506, 7.576], [2.652, 3.881, 4.558], [7.256, 3.872, 6.954], [9.579, 0.597, 0.808], [8.987, 4.243, 9.683], [1.233, 3.198, 10.255], [9.014, 6.401, 7.278], [1.581, 0.578, 5.149], [4.04, 9.547, 6.583], [3.685, 9.029, 10.408], [3.832, 2.162, 7.671], [6.814, 0.955, 8.558], [0.305, 9.142, 6.447], [1.875, 1.084, 1.951], [2.121, 6.918, 5.285], [4.342, 10.123, 2.578], [10.082, 5.894, 4.341], [6.795, 8.993, 0.377], [4.257, 6.314, 2.015], [6.209, 6.955, 8.369], [9.905, 3.63, 1.802], [1.385, 10.586, 9.056], [4.24, 1.54, 10.846]], "N": [[2.208, 9.024, 5.758], [7.622, 5.285, 8.617], [5.944, 5.361, 2.922], [0.797, 0.224, 7.216], [9.265, 4.8, 6.028], [3.667, 6.019, 4.366], [0.193, 2.066, 1.111], [8.592, 10.804, 7.626], [10.62, 10.465, 4.899], [7.862, 9.954, 4.904], [7.912, 4.598, 0.99], [0.098, 8.657, 8.57]], "O": [[9.153, 9.279, 0.562], [9.548, 8.781, 3.071], [4.018, 1.112, 2.005], [5.85, 2.448, 7.325], [5.017, 7.713, 6.66], [4.507, 5.345, 0.32], [1.083, 5.111, 4.982], [8.515, 6.133, 3.156], [2.36, 5.857, 1.766], [2.229, 4.954, 9.658], [8.563, 2.356, 6.136], [4.855, 0.792, 9.033], [2.663, 2.636, 0.716], [1.744, 2.174, 3.762], [7.791, 7.958, 9.656], [5.05, 9.836, 4.535], [0.37, 10.256, 1.556], [10.547, 2.987, 8.871], [0.923, 7.287, 3.608], [4.152, 3.308, 9.425], [10.618, 4.491, 0.105], [3.15, 9.579, 8.47], [6.493, 9.738, 2.479], [3.169, 3.471, 6.354], [7.593, 10.737, 10.187], [2.173, 1.712, 9.026], [5.989, 2.466, 0.221], [10.338, 0.295, 9.698], [10.243, 7.347, 5.808], [3.96, 8.291, 1.7], [4.665, 5.753, 8.615], [9.69, 3.494, 3.823], [0.179, 2.441, 5.949], [5.407, 8.237, 9.819], [2.35, 7.639, 10.304], [8.994, 0.432, 2.735], [2.569, 10.747, 0.081], [0.227, 7.543, 1.153], [8.509, 2.316, 0.704], [6.204, 4.107, 5.13], [6.952, 6.031, 6.527], [6.501, 7.723, 4.157], [10.208, 5.8, 8.774], [6.765, 7.2, 1.314], [8.063, 2.608, 8.677], [0.044, 5.257, 2.503], [6.16, 10.268, 7.113], [3.413, 0.674, 6.307], [4.256, 3.349, 3.5], [5.11, 10.281, 0.513], [2.469, 10.547, 3.407], [6.759, 2.784, 2.735], [1.909, 6.659, 7.247], [8.059, 8.332, 7.228]], "Si": [[6.554, 9.31, 4.044], [3.911, 4.885, 9.745], [9.299, 10.211, 3.922], [7.353, 5.882, 2.055], [9.732, 3.263, 5.411], [0.993, 6.523, 2.169], [5.784, 3.784, 3.574], [10.336, 8.889, 1.66], [7.114, 3.065, 1.161], [7.665, 9.826, 6.592]]}}, "structure_relaxed_by_dft": {"cubic_cell_side_angstrom": 10.828, "positions_angstrom": {"Hf": [[9.059, 9.359, 9.126], [1.14, 6.758, 8.991], [5.611, 6.257, 5.058], [10.02, 1.498, 7.576], [2.648, 3.876, 4.528], [7.246, 3.849, 6.933], [9.523, 0.587, 0.781], [8.959, 4.25, 9.67], [1.21, 3.191, 10.238], [8.984, 6.399, 7.244], [1.582, 0.611, 5.141], [4.031, 9.525, 6.586], [3.668, 9.013, 10.401], [3.81, 2.141, 7.652], [6.781, 0.988, 8.586], [0.307, 9.124, 6.421], [1.862, 1.093, 1.941], [2.14, 6.902, 5.284], [4.327, 10.122, 2.583], [10.084, 5.852, 4.329], [6.761, 8.985, 0.388], [4.306, 6.328, 2.004], [6.184, 6.931, 8.372], [9.872, 3.635, 1.791], [1.366, 10.515, 9.063], [4.187, 1.537, 10.794]], "N": [[2.21, 9.0, 5.725], [7.59, 5.288, 8.613], [5.962, 5.326, 2.928], [0.805, 0.218, 7.219], [9.241, 4.772, 6.022], [3.674, 5.989, 4.328], [0.182, 2.065, 1.086], [8.538, 10.811, 7.626], [10.589, 10.476, 4.906], [7.833, 9.955, 4.895], [7.87, 4.591, 0.95], [0.092, 8.635, 8.55]], "O": [[9.109, 9.233, 0.562], [9.518, 8.78, 3.082], [4.002, 1.132, 1.987], [5.829, 2.432, 7.322], [5.012, 7.679, 6.628], [4.535, 5.317, 0.323], [1.098, 5.109, 5.0], [8.56, 6.113, 3.071], [2.408, 5.893, 1.725], [2.23, 4.953, 9.664], [8.536, 2.333, 6.116], [4.815, 0.759, 8.996], [2.644, 2.653, 0.725], [1.722, 2.182, 3.747], [7.749, 7.933, 9.638], [5.037, 9.8, 4.528], [0.361, 10.218, 1.523], [10.529, 2.99, 8.852], [0.943, 7.264, 3.6], [4.149, 3.293, 9.405], [10.598, 4.515, 0.12], [3.142, 9.542, 8.459], [6.485, 9.712, 2.464], [3.143, 3.453, 6.332], [7.592, 10.716, 10.195], [2.193, 1.693, 9.036], [6.017, 2.377, 0.137], [10.295, 0.296, 9.652], [10.226, 7.32, 5.796], [3.951, 8.298, 1.704], [4.632, 5.738, 8.584], [9.672, 3.514, 3.817], [0.186, 2.425, 5.937], [5.373, 8.189, 9.825], [2.269, 7.683, 10.306], [8.968, 0.458, 2.718], [2.558, 10.74, 0.092], [0.173, 7.481, 1.168], [8.509, 2.33, 0.652], [6.204, 4.075, 5.122], [6.968, 6.013, 6.522], [6.503, 7.693, 4.14], [10.163, 5.782, 8.744], [6.681, 7.174, 1.323], [8.052, 2.625, 8.641], [0.139, 5.184, 2.524], [6.119, 10.24, 7.121], [3.406, 0.661, 6.285], [4.26, 3.315, 3.505], [5.094, 10.271, 0.51], [2.462, 10.535, 3.396], [6.75, 2.758, 2.685], [1.919, 6.649, 7.259], [8.061, 8.345, 7.21]], "Si": [[6.543, 9.284, 4.03], [3.906, 4.867, 9.733], [9.276, 10.22, 3.918], [7.338, 5.864, 2.035], [9.704, 3.241, 5.401], [1.021, 6.494, 2.158], [5.789, 3.75, 3.56], [10.296, 8.854, 1.663], [7.091, 3.046, 1.103], [7.63, 9.838, 6.584]]}}, "run_times": ["melt and quench on the learned potential PET-MAD-S 1.6 (with VASP's single points, to correct its pressure), 6 runs (102 atoms): 6,041 to 6,785 s each on 4 vCPUs (AMD EPYC).", "r²SCAN+rVV10 relaxation in VASP, 6 runs (102 atoms): 452 to 804 s each on 16 vCPUs (AMD EPYC, Intel Xeon).", "r²SCAN response to a field in VASP, 4 runs (102 atoms): 823 to 1,885 s each on 16 vCPUs (AMD EPYC, Intel Xeon).", "r²SCAN+rVV10 force constants in VASP, 4 runs (102 atoms): 500 to 725 s each on 16 vCPUs (AMD EPYC, Intel Xeon).", "r²SCAN+rVV10 elastic constants in VASP, 6 runs (102 atoms): 852 to 1,922 s each on 16 vCPUs (AMD EPYC).", "HSE06 levels in VASP, 4 runs (102 atoms): 266 to 299 s each on 16 vCPUs (AMD EPYC).", "r²SCAN optical spectrum in VASP, 4 runs (102 atoms): 522 to 817 s each on 16 vCPUs (AMD EPYC)."]}